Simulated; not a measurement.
{"formula": "NiMnTeS", "space_group": "R3m", "property": "magnetic ground state among collinear orders", "method": {"name": "r²SCAN+rVV10", "program": "dft", "known_error": "On metals of V to Ni other than oxides and halides in our tests, it told rightly whether a magnet has a net moment or is an antiferromagnet in 82 of 96, made strong magnets' net moments 14% too large on average, and gave moments to 13 of 22 that have no magnetic order. Its competing phases and elements may have used one too. Put on one zero, their energies agreed within 0.13 meV per atom in nine of ten, but about one magnetic run in fifty ended in another state."}, "notes": ["The moments are spins alone, and a site's is that within a sphere whose radius is about 0.4 of its atom's shortest bond.", "The values with spin–orbit coupling rest on a further run, with no atom moved and the spins started along c. All the others leave it out.", "Plain r²SCAN's moments in the antiferromagnetic metals that we tested were about right where the measured ones are large, but 1 to 2 μB too high where those are about 2 μB or less. Plain r²SCAN also gives moments, small or large, to many metals that have no magnetic order.", "Without a U, r²SCAN+rVV10 can turn an insulating sulfide or selenide with moments into a metal, as r²SCAN did GaV₄S₈ in our tests, though most such metals had no gap in HSE06 either."], "caution": "Some of these results are doubtful; see the notes after them.", "values": {"magnetic_order": "antiferromagnetic", "kind_of_order_is_decided_in_this_method": true, "net_moment_μB_per_formula_unit": 0.0, "site_moments_μB": {"Ni": [0.46, -0.46], "Mn": [3.94, -3.94], "Te": [0.09, -0.09]}, "with_spin_orbit": {"sizes_of_spin_moments_μB": {"Ni": 0.47, "Mn": 3.93}}, "without_it_on_the_same_k_points": {"sizes_of_spin_moments_μB": {"Ni": 0.46, "Mn": 3.93}}, "list_of_orders": [{"order": "the ground state's order (spins opposed in none of the Mn–Mn pairs at 3.90 Å and all at 6.60 Å)", "energy_meV_per_magnetic_atom": -1.0}, {"order": "parallel spins on Mn with Ni opposed", "energy_meV_per_magnetic_atom": 0}, {"order": "spins opposed in 1/3 of the Mn–Mn pairs at 3.90 Å and 5/6 at 6.60 Å (0.4 μB on only half of the Ni)", "energy_meV_per_magnetic_atom": 24}, {"order": "spins opposed in 2/3 of the Mn–Mn pairs at 3.90 Å and 2/3 at 6.60 Å (0.1 μB on Ni)", "energy_meV_per_magnetic_atom": 77}]}, "structure": {"cell": {"a": 3.881, "c": 18.917}, "sites": [["Ni", "3a", 0, 0, 0], ["Mn", "3a", 0, 0, 0.4025], ["Te", "3a", 0, 0, 0.6115], ["S", "3a", 0, 0, 0.117]], "relaxed_in": "r²SCAN+rVV10", "starting_structure": "a calculated one from the Alexandria database"}, "ground_state": {"method": "r²SCAN+rVV10", "program": "dft", "energy_above_hull_meV_per_atom": 126}, "notes_on_the_results": {"notes": ["By their coarse meshes of k-points, the list's energies can be several meV off.", "Spins are parallel out to 3.88 Å, and opposed in all of the Mn–Mn pairs at 6.69 Å and in none at 6.72 Å. The spins form alternating (001) layers, 6.3 Å apart.", "This is the lowest state found from nine collinear starts. The list's distances and energies, per Mn, are from rougher runs with fewer k-points, on the structure relaxed from parallel spins. With the two compared states relaxed and with the full k-points, this state lies 4.0 meV per Mn below the state whose large Mn spins are parallel. The list leaves out further states, from +78 up."]}}